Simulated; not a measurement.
{"formula": "LaAu3(CN)6·3H2O", "space_group": "P6_3/mcm", "property": "refractive index and optical absorption", "method": {"name": "r²SCAN+rVV10 by independent particles, moved to HSE06's gap, without excitons, local fields, phonons or spin–orbit coupling", "program": "dft", "known_error": "In our tests on 54 crystals with direct gaps over 1.2 eV, it missed the refractive index measured below the gap by 3% on average, while Abbe numbers were about a quarter too high, and absorption near the edge was often only half the measured."}, "notes": ["The onsets share the error of HSE06's gap. In our tests on 150 semiconductors to which it gave 1 to 4 eV, HSE06 missed the measured gap by 0.3 eV on average, and was up to about 1 eV too narrow in ionic ones.", "The remaining notes are on the crystal's structure and ground state.", "In our tests on compounds of Rh, Ir, Pd, Pt or Au with oxygen or a halogen, the gap in r²SCAN+rVV10 was typically 30 to 50% narrower than HSE06's, which may itself be too wide.", "With spin–orbit coupling a gap in r²SCAN+rVV10 is usually too narrow, so it needn't be nearer the real one than the gap without."], "caution": "Some of these results are doubtful; see the notes after them.", "values": {"refractive_index_at_long_wavelengths": 2.04, "electronic_permittivity": 4.16, "refractive_index_at_589_nm": 2.28, "refractive_index_at_589_nm_by_polarisation": {"across c": 2.35, "along c": 2.13}, "birefringence_at_long_wavelengths": 0.038, "birefringence_at_589_nm": 0.223, "abbe_number": null, "onset_of_direct_absorption_at_1_per_μm_eV": 2.35, "onset_above_band_gap_eV": 0.0, "onset_of_direct_absorption_at_10_per_μm_eV": 2.47, "direct_absorption_at_589_nm_per_μm": 0, "efficiency_of_an_ideal_solar_cell_0.5_μm_thick_by_direct_absorption_percent": 15.5}, "structure": {"cell": {"a": 6.427, "c": 19.101}, "sites": [["La", "2a", 0, 0, 0.25], ["Au", "6f", 0.5, 0, 0], ["C", "12k", 0.3629, 0, 0.0927], ["O", "6g", 0.6132, 0, 0.25], ["N", "12k", 0.2809, 0, 0.1469], ["H", "12k", 0.4774, 0, 0.7092]], "relaxed_in": "r²SCAN+rVV10", "starting_structure": "a measured one from the Crystallography Open Database"}, "ground_state": {"method": "r²SCAN+rVV10", "program": "dft", "energy_above_hull_meV_per_atom": 268, "magnetic_order": "none"}, "notes_on_the_results": {"notes": ["Every transition is moved up by 0.50 eV, which makes the least direct gap 2.34 eV, as in HSE06. That is also its band gap.", "The transition across r²SCAN+rVV10's least direct gap, at Γ, is allowed: its Kane energy 2|p|²/m is 6.58 eV, as a mean over polarisations (9.9 across c and 0.00 along c). That is summed over the 4 transitions within about 0.03 eV of the lowest. Another strong transition lies only 0.04 eV higher, and isn't counted.", "Some polarisation reaches 1 per μm at 2.34 eV, and at 3.17 eV all of them do, a spread of 0.83 eV. By axis, it is first reached at 2.34 eV across c and 3.17 eV along c.", "Up to 9 eV, the mean ε₂, smoothed by 0.1 eV, has peaks of 5.1 at 3.3 eV, 3.6 at 6.6 eV and 3.2 at 8.1 eV.", "The mean index rises by 0.1664 from 656 to 486 nm, for an Abbe number of 7.7, which doesn't count, since the crystal absorbs at or near those wavelengths.", "Sunlight (AM1.5G) offers 8.3 mA/cm² above the band gap of 2.34 eV, of which a film 500 nm thick on a mirror, with no reflection at its front, absorbs 8.2. With only the radiative loss of a perfect absorber with that gap, a film's efficiency would be 15.5%.", "Local fields, which are strong in a molecule or a molecular ion, would lower the index most along its bonds, and can halve the birefringence, though they hardly changed a carbonate's. If p, d or f levels of Au form a band edge, spin–orbit coupling mixes them, which can shrink the spread between polarisations. r²SCAN+rVV10 misplaces the f levels of La, so the transitions from or to them are unreliable.", "Spin–orbit coupling, which is left out, narrows the least direct gap by 0.32 eV, and may move the onsets by as much. The absorption at 589 nm could then be much stronger. A solar cell's efficiency could be far from this one.", "The remaining notes are on the crystal's structure and ground state.", "Its volume ends 5% smaller than in the measured structure from which it began.", "The ground state's band edges weren't searched for again with spin–orbit coupling, so its gap with that may be too wide."]}, "run_times": {"this_property": ["HSE06 single point with band energies (50 atoms, 32 k-points, bands at 1 k-point): 44 s on 32 vCPUs (AMD EPYC).", "r²SCAN+rVV10 single point with independent-particle optics (50 atoms, 50 k-points, 317 bands, k·p interpolation between the k-points): 86 s on 16 vCPUs (Intel Xeon).", "r²SCAN+rVV10 single point with independent-particle optics (50 atoms, 50 k-points, 1 k-point for the optics, 94 empty bands): 28 s on 16 vCPUs (Intel Xeon).", "Together these used 54 vCPU-minutes."]}}